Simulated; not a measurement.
{"formula": "Cu2In2Se3S", "space_group": "C2", "property": "point defect", "of": {"defect": "F on Se's site", "site": ["Se", "2a", 0, 0.7674, 0]}, "method": {"name": "r²SCAN supercell at one k-point, searched from several starting structures in PBEsol, corrected for its size, and set against HSE06's band edges", "program": "VASP 6.6.1, with our DFT code for the band edges and the permittivity, and pydefect 0.10.1 for the correction", "known_error": "Twenty donors' levels were 0.15 eV from measured ones on average, but the seven deeper than 0.1 eV were 0.4 off and the worst 1.4; formation energies were 0.5 eV off for Schottky and Frenkel pairs, nearly all in halides, and a like calculation of neutral oxygen vacancies was 0.8 eV off."}, "notes": ["F₂ is taken as no richer than at 1000 K and 1 bar, and all else is at 0 K.", "The remaining notes are on the crystal's structure and ground state.", "r²SCAN puts Cu's and Ag's filled d levels too high, so such a compound's gap is typically 0.6 to 1.1 eV too narrow, and can close."], "caution": "Some of these results are doubtful; see the notes after them.", "values": {"host_band_gap_eV": 0.88, "stable_charges": [1, 0], "transition_levels": [{"charges": "+1/0", "above_valence_band_eV": 0.87, "below_conduction_band_eV": 0.01, "kind": "shallow donor"}], "formation_energy_with_fermi_level_at_valence_band_top_eV": {"+1": 0.5, "0": 1.37, "-1": 2.46}, "formation_energy_with_fermi_level_in_mid_gap_eV": 0.94, "growth_for_these_energies": {"favours_the_defect": "most", "chemical_potentials_from_elements_at_0_K_eV": {"F": -3.58, "Se": -0.87}, "in_equilibrium_with": ["elemental Cu", "solid CuInSe₂ from the Materials Project", "solid InF₃ from the Materials Project", "solid InSe from the Materials Project"]}}, "structure": {"cell": {"a": 12.878, "b": 5.727, "c": 5.736, "beta": 116.42}, "sites": [["Cu", "4c", 0.118, 0, 0.8516], ["In", "4c", 0.1237, 0.4808, 0.3776], ["Se", "2a", 0, 0.7674, 0], ["Se", "4c", 0.2502, 0.2362, 0.2175], ["S", "2b", 0, 0.215, 0.5]], "relaxed_in": "r²SCAN", "starting_structure": "a calculated one, made by putting other elements into a structure from the Materials Project or the Crystallography Open Database and relaxing it with the learned potential PET-OMat"}, "ground_state": {"method": "r²SCAN", "program": "our DFT code", "energy_above_hull_meV_per_atom": 2, "magnetic_order": "none"}, "notes_on_the_results": {"notes": ["Charges from +1 to −1 were calculated, in a supercell of 48 atoms whose images lie 10.7 Å apart. There, at one mean-value k-point, away from Γ, VASP relaxed twelve defect structures with PBEsol, and then, with r²SCAN, the best at each charge that the defect held. A relaxation stops, often at its first step in the second functional, once it is predicted to gain under 4 meV more in the first or 8 meV in the second, and that gain is counted. One that runs out of steps may have up to 50 meV left. The size correction (after Kumagai and Oba) uses a static permittivity of 12.3 to 13.2 by axis, from our DFT code's perturbation theory with r²SCAN. That functional gives this crystal a direct gap of only 0.15 eV, so the permittivity is a rough one, from a coarse k-mesh that avoids the points of high symmetry. Of two sites it is on the one that is lowest at a charge of +1, by 0.06 eV in PBEsol. Its other charges were started only there, and on another site its levels may differ.", "Aligned by the mean electrostatic potential, HSE06's valence-band top lies 0.60 eV below r²SCAN's, and its conduction-band bottom 0.12 eV above r²SCAN's, whose gap is 0.16 eV with the supercell's settings. Unless it is said below, a deep level stays put while those edges move, so its depth changes by that edge's shift.", "The level (+1/0) is shallow: no deeper state of its electron was found by a search that began in PBEsol, and a hydrogen-like model with a calculated band mass of 0.084 free-electron masses binds it by under 0.01 eV. No negative state was found to be stable in the gap (though the crossing (+1/−1) lies only 0.10 eV inside the conduction band).", "At a charge of +1, it has 2 In at 2.17 Å, where Se had 2 Cu at 2.44 Å and 2 In at 2.62 Å (of which 2 Cu are now 3.64 Å away), and lies 1.0 Å off the site.", "At a charge of −1 it or the atoms near it can rearrange, but the best such structure that was found misses being stable by 0.21 eV where it comes nearest: it has 1 In at 2.24 Å and 2 Cu at 2.26 to 2.33 Å, where Se had 2 Cu at 2.44 Å and 2 In at 2.62 Å (of which 1 In is now 3.12 Å away), and lies 0.9 Å off the site.", "These energies put the crystal 2 meV per atom above its competing phases of other formulas, which is within the functional's error, so it is taken as level with them, which narrows the chemical potentials' range or fixes them.", "With so narrow a gap in r²SCAN the bands are far from parabolic, so the band mass is rough, and so is a shallow level's depth. Only the nearest neighbours are listed, so longer bonds may be left out."]}, "run_times": {"this_property": ["Our DFT code, r²SCAN single point (8 atoms, 48 k-points): 13 s on 4 vCPUs (AMD EPYC).", "Our DFT code, HSE06 single point, 2 runs (8 atoms, 75 k-points): 71 s to 1.7 min each on 16 vCPUs (AMD EPYC).", "Our DFT code, HSE06 single point with band energies (8 atoms, 75 k-points, bands at 5 k-points): 98 s on 16 vCPUs (AMD EPYC).", "Our DFT code, r²SCAN single point with band energies (8 atoms, 5×5×5 k-mesh, bands at 4 k-points): 17 s on 4 vCPUs (AMD EPYC).", "Our DFT code, r²SCAN DFPT permittivity and Born charges with their ground state (8 atoms, 50 k-points): 2.9 min on 16 vCPUs (AMD EPYC).", "Our DFT code, r²SCAN DFPT Γ-point phonons with their ground state (8 atoms, 50 k-points): 15 min on 16 vCPUs (AMD EPYC).", "pydefect, finite-size charge corrections, 11 runs: 2 s each on 4 vCPUs, summing to 22 s.", "Its runs, timed or not, include those on the perfect crystal, and any on an element, but not those behind its hull of competing phases."]}}